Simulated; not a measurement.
{"formula": "Sr2IrNbO6", "space_group": "C2/m", "property": "Mössbauer parameters", "of": {"nucleus": "193Ir"}, "method": {"name": "r²SCAN", "program": "dft", "known_error": "These runs use's own PAW data, which differ from the ground state's."}, "notes": ["Spin–orbit coupling is left out, which can move the gradients at and beside Ir. In our tests it moved some heavy elements' by next to nothing, and Bi's in Bi₂Se₃ by over half.", "The remaining notes are on the crystal's structure and ground state.", "In our tests on compounds of Rh, Ir, Pd, Pt or Au with oxygen or a halogen, the gap in r²SCAN was typically 30 to 50% narrower than HSE06's, which may itself be too wide.", "With spin–orbit coupling a gap in r²SCAN is usually too narrow, so it needn't be nearer the real one than the gap without."], "structure": {"cell": {"a": 9.752, "b": 5.603, "c": 5.676, "beta": 125.58}, "sites": [["Sr", "4i", 0.2512, 0, 0.7482], ["Ir", "2a", 0, 0, 0], ["Nb", "2d", 0, 0.5, 0.5], ["O", "4i", 0.2538, 0, 0.1992], ["O", "8j", 0.0286, 0.2524, 0.2833]], "relaxed_in": "r²SCAN", "starting_structure": "a calculated one, made by putting other elements into a structure from the Materials Project or the Crystallography Open Database and relaxing it with the learned potential PET-OMat"}, "values": {"sites": {"Ir": {"isomer_shift_mm_per_s": -2.0, "quadrupole_splitting_mm_per_s": -0.1, "Vzz_1e21_V_per_m2": -0.64, "asymmetry": 0.39, "Vzz_axis": "towards a neighbouring O"}}}, "ground_state": {"method": "r²SCAN", "program": "dft", "energy_above_hull_meV_per_atom": 4, "magnetic_order": "none"}, "notes_on_the_results": {"notes": ["The parameters are for atoms at rest. Velocities are for the γ ray of 73 keV. The splitting has the sign of eQVzz, for the ground level's tabulated quadrupole moment Q of +751 mb (Stone, IAEA, INDC(NDS)-0833, 2021).", "By Löwdin's projections in the DFT code, Ir's d orbitals hold 7.26 electrons, and dxy + dx²−y² − (dxz + dyz)/2 − dz² is −0.01, with z along the axis of Vzz. These counts move charge from anions to cations, so they compare only between sites with like neighbours, and to about 0.03 electron. A positive imbalance makes Vzz more positive, but uneven p orbitals, which aren't counted, often outweigh it.", "The isomer shift is against Ir metal, from the density at the nucleus by a straight line that is fitted to the measured shifts of 7 sites. So few sites make the known error itself unsure, and five of them are complex ions, which we calculated in salts of our own choice."]}, "run_times": {"this_property": ["r²SCAN single point with electric field gradients (10 atoms, 300 k-points): 12 s on 4 vCPUs (Intel Xeon).", "r²SCAN single point (10 atoms, 300 k-points): 19 s on 4 vCPUs (AMD EPYC).", "Together these used 2.1 vCPU-minutes."]}}